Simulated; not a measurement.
{"formula": "Y4Bi2S9", "space_group": "P-3c1", "property": "band gap under pressure", "method": {"name": "r²SCAN+rVV10, from cells of slightly less and more volume with the shape and atoms relaxed, at 0 K", "program": "dft", "known_error": "In our tests of r²SCAN on nine mostly stiff crystals without moments, the gap's dE/d ln V was on average 1.0 eV from the measured one and its dE/dP 7 meV per GPa, though a soft crystal's error per GPa can be many times that."}, "notes": ["The slopes leave out spin–orbit coupling, which can change them.", "The remaining notes are on the crystal's structure and ground state.", "Without spin–orbit coupling, the gap in r²SCAN+rVV10 of a compound of Pb, Bi or Po can be far wider than the real one, as it is in PbTe and Bi₂Te₃.", "With spin–orbit coupling a gap in r²SCAN+rVV10 is usually too narrow, so it needn't be nearer the real one than the gap without."], "values": {"gap_slope_with_pressure_meV_per_GPa": -29.1, "gap_slope_with_log_volume_eV": 2.12, "least_direct_gap_slope_with_log_volume_eV": 1.8, "hydrostatic_bulk_modulus_GPa": 72.9}, "structure": {"cell": {"a": 6.946, "c": 18.484}, "sites": [["Y", "4d", "1/3", "2/3", 0.017], ["Y", "4d", "1/3", "2/3", 0.3157], ["Bi", "4c", 0, 0, 0.1479], ["S", "6f", 0.3064, 0, 0.25], ["S", "12g", 0.0303, 0.3755, 0.9162]], "relaxed_in": "r²SCAN+rVV10", "starting_structure": "a calculated one from the Alexandria database"}, "ground_state": {"method": "r²SCAN+rVV10", "program": "dft", "energy_above_hull_meV_per_atom": 40, "band_gap_eV": 2.42, "band_gap_with_spin_orbit_eV": 1.79, "magnetic_order": "none"}, "notes_on_the_results": {"notes": ["With 2% less and more volume (steps of 0.02 in ln V), and the shape and atoms relaxed, the pressure changes by +1.51 and −1.40 GPa, which is a bulk modulus of 72.9 GPa. Each 1% of volume changes a by 0.26% and c by 0.47%.", "The r²SCAN+rVV10 gap changes by −45 meV when squeezed and by +40 meV when stretched, so dE/d ln V is 2.12 eV and dE/dP is −29.1 meV per GPa.", "The least direct gap changes by −40 meV when squeezed and by +32 meV when stretched, so its dE/d ln V is 1.80 eV and its dE/dP is −24.7 meV per GPa."]}, "run_times": {"this_property": ["r²SCAN+rVV10 relaxation in a fixed cell, 7 runs (30 atoms, 54 k-points): from 15 s (2 steps) to 31 s (5 steps) on 16 vCPUs (AMD EPYC), summing to 2.4 min.", "r²SCAN+rVV10 single point with band energies, 3 runs (30 atoms, 36 k-points, bands at 14 k-points): 12 to 15 s each on 16 vCPUs (AMD EPYC), summing to 39 s.", "Together these used 48 vCPU-minutes."]}}